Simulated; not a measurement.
{"material": "amorphous SiO₂/largely crystalline HfO₂ with an oxide layer of 50% Mo and 50% Ti", "family": "dipole layers between amorphous silica and largely crystalline hafnia", "design": {"dopant": "Mo", "codopant": "Ti", "share": 50}, "added_cations_1e14_per_cm2": {"Mo": 3.63, "Ti": 3.63}, "method": "Learned potentials made this structure. NEP89 quenched the two films, and PET-MAD relaxed them, and then, with every mass set to 25 u, melted the middle of the stack at 5000 K, held it at 3200 K for 4.5 ps, cooled it to 1400 K in 9 ps and then to 100 K, and relaxed it. r²SCAN at 500 eV (PAW, Γ point, dipole correction) then relaxed it for up to 12 steps, towards 0.12 eV/Å. Atoms tagged 0 stayed where the potentials put them, and those tagged 2 moved as one body. The undoped stacks' and crystalline oxides' values were calculated beforehand in the DFT code, with the same PAW files. A threshold shift is the vacuum step of a blank, which is the same stack with a layer of HfO₂, less this stack's.", "check_against_measurements": "This method missed its check: for six elements, differences between mean shifts were 0.32 V off, where 0.25 was allowed and predicting no change gives 0.44. That supports a large change's direction, and not its size. The other quantities are unchecked. No measured shift was compared for Mo. Measured with Ti alone, in other stacks: about +0.25 V for 1 nm of its oxide (Maeng et al., Applied Physics Letters 96, 082905, 2010).", "limits": "There is no silicon channel, gate metal or fixed charge, and the layer was put at the interface by hand. The potentials have no explicit long-range electrostatics. PET-MAD's energies favour large dipoles more than r²SCAN's do, so it probably exaggerates differences between layers. The slab's free faces can set its gap. The melt's height is fixed by an assumed volume for each oxide, which the added thickness mostly repeats.", "note": "This is one small glass. Its step scatters from glass to glass by 0.6 to 1.2 V, depending on the layer, so only the mean of many is a prediction. A state's shares are as the DFT code divides it among the atoms, and another division would give other shares.", "zero_of_the_shifts": "The blank only adds HfO₂ to HfO₂, which should shift nothing, yet its vacuum step lies 0.26 ± 0.05 V from that of the stack with no layer, for an unknown cause. So the zero of these shifts is unsure by about that much, and those from the blank were mostly more negative than the measured ones.", "threshold_shift_of_all_cells_V": {"mean": -0.268, "standard_error": 0.067, "cells": 127, "mean_from_the_stack_with_no_layer": -0.002}, "r2SCAN": {"vacuum_step_hafnia_less_silica_eV": -1.95, "slab_gap_eV": 2.991, "highest_filled_state_shares": {"O": 0.96, "Si": 0.02, "Hf": 0.01, "Ti": 0.0, "Mo": 0.0}, "lowest_empty_state_shares": {"O": 0.35, "Si": 0.01, "Hf": 0.02, "Ti": 0.15, "Mo": 0.48}, "threshold_shift_V": 0.974, "largest_force_left_eV_per_angstrom": 0.097, "dopants": {"Mo": {"effective_coordination_number": 4.14, "oxygen_bond_angstrom": 1.792, "share_of_its_oxygens_on_Si": 0.12, "share_of_its_oxygens_on_Hf": 0.29}, "Ti": {"effective_coordination_number": 5.2, "oxygen_bond_angstrom": 1.918, "share_of_its_oxygens_on_Si": 0.11, "share_of_its_oxygens_on_Hf": 0.56}}, "Si_O_Si_bridges": 45, "oxygens_on_one_Si": 6, "O_O_bonds": 0}, "structure_from_the_learned_potentials": {"cell_angstrom": [10.5, 10.5, 30.0], "elements": "O O O O O O Si O Si Si Si O O O O O Si Si Si O O O O O O Si Si Si O O O Si O O O O Si O O O O Si O O O O Si Si O O Si Si O O Si O O O O O Si Si Si Si O O O Si O O O Si O O Hf O O Hf O Hf O O O Hf O Hf O O O O Hf O Hf Hf Hf Hf O O O O O O Hf O O O Hf O Hf O O O O Hf O O Hf Hf O O O Hf O O Hf O Hf O O O Hf Hf O O O Hf Hf O O O O Hf O O O O O O O O O Ti O Mo O O Mo O Ti Mo O O Ti O O O O O O O Mo Ti", "tags": "1011100110110100010100100110001000010111100100001000111100111110010101012111221222212211122121112112112221111211222212122112211221112212211122211111111111111111111111111111", "positions_angstrom": [[7.695, 2.348, 10.122], [5.072, 6.774, 6.52], [5.965, 4.195, 9.546], [8.011, 4.39, 11.554], [10.053, 8.054, 11.496], [7.881, 7.636, 6.183], [1.552, 8.604, 6.526], [10.448, 5.596, 12.133], [4.645, 5.171, 9.648], [4.148, 9.952, 6.358], [7.494, 9.881, 11.098], [5.323, 6.525, 10.187], [2.979, 3.093, 6.428], [2.907, 2.899, 12.574], [3.766, 5.393, 8.25], [9.77, 1.144, 8.615], [4.413, 2.364, 6.659], [4.646, 10.103, 11.18], [8.202, 1.289, 9.019], [3.744, 4.676, 10.911], [1.189, 4.68, 8.009], [5.832, 3.13, 6.351], [1.96, 7.494, 12.252], [2.469, 7.542, 7.39], [9.342, 5.638, 5.462], [0.664, 6.886, 11.473], [2.276, 8.972, 12.874], [9.357, 4.074, 5.909], [6.7, 7.83, 8.375], [0.802, 9.751, 7.389], [1.099, 6.581, 9.933], [0.252, 5.694, 8.87], [4.373, 0.968, 5.811], [9.897, 6.681, 7.87], [2.63, 5.498, 5.927], [7.233, 8.274, 10.949], [3.447, 0.871, 8.812], [8.9, 10.299, 11.819], [0.499, 9.949, 10.018], [5.652, 3.221, 11.918], [0.462, 3.99, 14.627], [7.42, 2.819, 6.631], [1.883, 1.278, 8.629], [4.372, 4.752, 13.666], [0.444, 3.66, 5.821], [4.423, 2.023, 8.247], [1.805, 4.212, 6.553], [0.62, 0.262, 8.628], [4.918, 8.986, 10.055], [3.784, 10.035, 7.951], [9.432, 7.019, 6.33], [6.34, 7.835, 6.797], [6.131, 0.033, 11.745], [9.844, 4.693, 9.78], [6.078, 7.882, 9.866], [10.367, 3.036, 11.968], [8.34, 2.939, 5.223], [7.462, 1.465, 7.564], [8.721, 2.945, 15.683], [3.811, 0.74, 10.385], [4.164, 3.856, 12.279], [9.651, 4.368, 11.37], [4.397, 5.385, 15.152], [3.541, 6.37, 6.975], [8.438, 3.956, 7.307], [7.673, 10.363, 9.56], [2.795, 9.296, 5.653], [6.819, 3.552, 10.799], [5.598, 9.187, 6.233], [4.617, 1.621, 17.311], [0.24, 7.899, 5.786], [10.346, 9.631, 11.463], [7.752, 3.097, 22.759], [1.15, 4.728, 20.464], [4.826, 8.516, 19.307], [4.412, 7.063, 14.924], [7.752, 10.098, 22.76], [3.913, 1.343, 23.256], [8.874, 8.385, 21.103], [1.248, 6.592, 24.351], [7.796, 1.345, 24.716], [10.28, 6.594, 22.958], [10.279, 3.094, 22.959], [7.63, 3.056, 20.63], [2.543, 4.843, 24.727], [1.248, 3.092, 24.352], [3.62, 8.365, 21.058], [10.268, 1.351, 17.511], [3.602, 10.155, 19.217], [7.795, 4.845, 24.714], [6.503, 3.092, 24.346], [6.078, 10.184, 19.124], [9.166, 4.844, 23.244], [2.319, 6.577, 20.564], [4.959, 1.404, 19.416], [7.461, 10.088, 20.648], [0.102, 1.343, 24.772], [1.13, 8.241, 20.776], [0.311, 6.382, 15.871], [5.356, 1.342, 24.777], [4.829, 8.542, 17.21], [3.635, 3.197, 19.205], [1.249, 10.092, 24.352], [0.101, 4.844, 24.773], [2.502, 6.596, 22.77], [6.368, 4.874, 20.966], [10.008, 4.902, 19.17], [8.896, 4.85, 21.042], [1.136, 2.6, 13.469], [10.278, 10.092, 22.961], [2.457, 7.687, 16.785], [3.635, 1.361, 21.11], [5.026, 10.093, 22.964], [6.502, 6.592, 24.345], [2.543, 1.346, 24.728], [5.355, 8.342, 24.777], [4.989, 4.784, 19.524], [9.166, 1.343, 23.244], [8.905, 1.247, 21.097], [2.501, 3.097, 22.769], [7.753, 6.597, 22.759], [7.558, 6.563, 20.642], [6.387, 6.139, 18.689], [2.543, 8.345, 24.726], [3.915, 8.342, 23.254], [0.801, 10.131, 19.205], [10.146, 8.436, 19.362], [5.355, 4.843, 24.777], [7.795, 8.344, 24.714], [1.052, 6.578, 18.76], [2.228, 10.117, 20.639], [2.354, 3.122, 20.72], [0.101, 8.342, 24.774], [5.026, 3.093, 22.964], [8.519, 5.823, 15.29], [6.503, 10.092, 24.346], [9.166, 8.343, 23.244], [4.506, 10.179, 15.129], [5.732, 5.099, 16.035], [6.349, 8.206, 20.632], [5.027, 6.592, 22.963], [3.913, 4.842, 23.256], [2.501, 10.099, 22.77], [6.208, 3.122, 19.122], [10.041, 8.506, 17.224], [2.67, 2.103, 15.077], [8.21, 0.169, 15.912], [2.46, 10.341, 16.774], [9.29, 2.946, 19.344], [8.566, 4.829, 17.552], [0.586, 4.389, 17.416], [7.15, 5.843, 16.966], [3.649, 4.886, 21.154], [9.448, 1.315, 15.918], [7.546, 7.635, 16.618], [1.056, 10.01, 12.496], [3.691, 8.461, 15.823], [1.079, 1.579, 20.548], [10.05, 1.123, 19.448], [9.252, 7.646, 15.875], [3.694, 9.545, 12.353], [6.4, 1.384, 20.925], [9.76, 4.564, 15.874], [9.009, 6.693, 19.239], [3.819, 6.564, 19.182], [0.089, 1.141, 14.529], [2.372, 8.841, 14.465], [3.086, 5.161, 16.099], [9.358, 8.562, 14.474], [8.855, 10.118, 19.187], [3.565, 0.941, 16.052], [1.641, 5.899, 17.019]]}, "structure_after_r2SCAN": {"cell_angstrom": [10.5, 10.5, 30.0], "elements": "O O O O O O Si O Si Si Si O O O O O Si Si Si O O O O O O Si Si Si O O O Si O O O O Si O O O O Si O O O O Si Si O O Si Si O O Si O O O O O Si Si Si Si O O O Si O O O Si O O Hf O O Hf O Hf O O O Hf O Hf O O O O Hf O Hf Hf Hf Hf O O O O O O Hf O O O Hf O Hf O O O O Hf O O Hf Hf O O O Hf O O Hf O Hf O O O Hf Hf O O O Hf Hf O O O O Hf O O O O O O O O O Ti O Mo O O Mo O Ti Mo O O Ti O O O O O O O Mo Ti", "tags": "1011100110110100010100100110001000010111100100001000111100111110010101012111221222212211122121112112112221111211222212122112211221112212211122211111111111111111111111111111", "positions_angstrom": [[7.733, 2.36, 10.112], [5.072, 6.774, 6.52], [6.011, 4.219, 9.515], [8.017, 4.382, 11.56], [10.064, 8.019, 11.479], [7.881, 7.636, 6.183], [1.552, 8.604, 6.526], [10.461, 5.561, 12.122], [4.667, 5.164, 9.62], [4.148, 9.952, 6.358], [7.503, 9.864, 11.098], [5.315, 6.52, 10.194], [2.979, 3.093, 6.428], [2.93, 2.796, 12.457], [3.766, 5.393, 8.25], [9.77, 1.144, 8.615], [4.413, 2.364, 6.659], [4.665, 10.089, 11.159], [8.202, 1.289, 9.019], [3.756, 4.618, 10.847], [1.189, 4.68, 8.009], [5.832, 3.13, 6.351], [1.972, 7.445, 12.232], [2.469, 7.542, 7.39], [9.342, 5.638, 5.462], [0.673, 6.85, 11.459], [2.296, 8.926, 12.822], [9.357, 4.074, 5.909], [6.7, 7.83, 8.375], [0.802, 9.751, 7.389], [1.114, 6.564, 9.924], [0.252, 5.694, 8.87], [4.373, 0.968, 5.811], [9.897, 6.681, 7.87], [2.63, 5.498, 5.927], [7.244, 8.257, 10.945], [3.447, 0.871, 8.812], [8.913, 10.266, 11.817], [0.491, 9.924, 9.998], [5.667, 3.148, 11.841], [0.542, 3.883, 14.517], [7.42, 2.819, 6.631], [1.883, 1.278, 8.629], [4.382, 4.661, 13.56], [0.444, 3.66, 5.821], [4.423, 2.023, 8.247], [1.805, 4.212, 6.553], [0.62, 0.262, 8.628], [4.948, 8.988, 10.024], [3.784, 10.035, 7.951], [9.432, 7.019, 6.33], [6.34, 7.835, 6.797], [6.141, 0.014, 11.746], [9.828, 4.703, 9.766], [6.088, 7.866, 9.864], [10.374, 2.998, 11.894], [8.34, 2.939, 5.223], [7.462, 1.465, 7.564], [8.74, 2.877, 15.538], [3.825, 0.73, 10.38], [4.176, 3.77, 12.185], [9.654, 4.348, 11.346], [4.426, 5.322, 15.022], [3.541, 6.37, 6.975], [8.438, 3.956, 7.307], [7.673, 10.367, 9.568], [2.795, 9.296, 5.653], [6.844, 3.553, 10.768], [5.598, 9.187, 6.233], [4.723, 1.541, 17.126], [0.24, 7.899, 5.786], [10.351, 9.595, 11.442], [7.801, 3.01, 22.576], [1.214, 4.632, 20.286], [4.895, 8.43, 19.134], [4.42, 6.984, 14.776], [7.8, 10.011, 22.577], [3.962, 1.256, 23.073], [8.934, 8.298, 20.921], [1.296, 6.505, 24.168], [7.844, 1.258, 24.533], [10.328, 6.507, 22.774], [10.328, 3.007, 22.776], [7.686, 2.97, 20.446], [2.591, 4.756, 24.544], [1.297, 3.005, 24.169], [3.678, 8.275, 20.88], [10.295, 1.263, 17.338], [3.668, 10.065, 19.045], [7.844, 4.757, 24.532], [6.551, 3.004, 24.163], [6.143, 10.095, 18.948], [9.214, 4.756, 23.061], [2.384, 6.488, 20.385], [5.03, 1.319, 19.232], [7.528, 9.994, 20.459], [0.15, 1.256, 24.589], [1.196, 8.151, 20.601], [0.372, 6.302, 15.707], [5.404, 1.255, 24.594], [4.929, 8.436, 17.055], [3.706, 3.112, 19.022], [1.297, 10.004, 24.169], [0.15, 4.757, 24.59], [2.55, 6.509, 22.587], [6.426, 4.785, 20.789], [10.068, 4.815, 19.005], [8.952, 4.768, 20.864], [1.167, 2.482, 13.348], [10.327, 10.005, 22.778], [2.536, 7.571, 16.699], [3.697, 1.277, 20.929], [5.075, 10.005, 22.781], [6.551, 6.504, 24.162], [2.591, 1.259, 24.546], [5.404, 8.254, 24.594], [5.06, 4.696, 19.341], [9.214, 1.256, 23.061], [8.971, 1.151, 20.915], [2.549, 3.01, 22.586], [7.802, 6.509, 22.576], [7.616, 6.476, 20.458], [6.461, 6.06, 18.523], [2.592, 8.258, 24.543], [3.963, 8.255, 23.072], [0.857, 10.039, 19.04], [10.218, 8.341, 19.186], [5.404, 4.755, 24.594], [7.843, 8.257, 24.531], [1.099, 6.493, 18.612], [2.291, 10.034, 20.455], [2.424, 3.035, 20.536], [0.15, 8.254, 24.591], [5.075, 3.005, 22.781], [8.581, 5.743, 15.127], [6.551, 10.004, 24.163], [9.215, 8.255, 23.061], [4.615, 10.083, 14.969], [5.775, 5.028, 15.882], [6.413, 8.115, 20.457], [5.075, 6.504, 22.78], [3.962, 4.755, 23.073], [2.549, 10.012, 22.587], [6.283, 3.04, 18.939], [10.104, 8.422, 17.048], [2.713, 1.954, 14.922], [8.185, 0.112, 15.747], [2.608, 10.212, 16.644], [9.343, 2.865, 19.177], [8.627, 4.755, 17.39], [0.645, 4.302, 17.262], [7.213, 5.768, 16.784], [3.712, 4.792, 20.97], [9.441, 1.237, 15.756], [7.603, 7.552, 16.45], [1.088, 9.973, 12.446], [3.738, 8.388, 15.712], [1.147, 1.508, 20.335], [10.108, 1.032, 19.26], [9.314, 7.559, 15.704], [3.712, 9.494, 12.31], [6.464, 1.298, 20.736], [9.823, 4.474, 15.733], [9.07, 6.604, 19.065], [3.879, 6.47, 19.005], [0.078, 1.043, 14.374], [2.388, 8.799, 14.412], [3.135, 5.054, 15.975], [9.419, 8.485, 14.312], [8.914, 10.025, 18.996], [3.672, 0.832, 15.883], [1.697, 5.829, 16.871]]}, "run_times": ["melt and quench of 2 cells with the learned potential PET-MAD, 64 runs (172 atoms): 2,129 to 6,232 s each on 4 vCPUs (AMD EPYC, Intel Xeon).", "r²SCAN relaxation, 128 runs (172 atoms): 163 to 1,168 s each on 16 vCPUs (AMD EPYC, Intel Xeon).", "HSE06 single point, 4 runs (172 atoms): 788 to 1,011 s each on 16 vCPUs (AMD EPYC)."]}